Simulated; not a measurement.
{"formula": "Ca2Au3", "space_group": "Cmcm", "property": "electric field gradients and quadrupole couplings", "method": {"name": "r²SCAN", "program": "dft", "known_error": "These runs use's own PAW data, which differ from the ground state's."}, "notes": ["The gradients are for atoms at rest. Vzz is the tensor's principal value of largest size. A coupling is the size of eQVzz/h, for the isotope's tabulated quadrupole moment Q (Stone, IAEA, INDC(NDS)-0833, 2021). A site's number counts its element's sites in the structure's order.", "Spin–orbit coupling is left out, which can move the gradients at and beside Au. In our tests it moved some heavy elements' by next to nothing, and Bi's in Bi₂Se₃ by over half."], "caution": "Some of these results are doubtful; see the notes after them.", "values": {"sites": {"Ca1": {"Vzz_1e21_V_per_m2": 1.18, "asymmetry": 0.25, "isotope": "43Ca", "quadrupole_coupling_size_MHz": 1.17, "highest_NQR_line_MHz": 0.249}, "Ca2": {"Vzz_1e21_V_per_m2": 0.26, "asymmetry": 0.1, "isotope": "43Ca", "quadrupole_coupling_size_MHz": 0.257, "highest_NQR_line_MHz": 0.055}, "Au1": {"Vzz_1e21_V_per_m2": 22.8, "asymmetry": 0.95, "Vzz_axis": "along a", "isotope": "197Au", "quadrupole_coupling_size_MHz": 302, "highest_NQR_line_MHz": 172}, "Au2": {"Vzz_1e21_V_per_m2": 26.7, "asymmetry": 0.32, "Vzz_axis": "along a", "isotope": "197Au", "quadrupole_coupling_size_MHz": 353, "highest_NQR_line_MHz": 179}, "Au3": {"Vzz_1e21_V_per_m2": 20.2, "asymmetry": 0.18, "Vzz_axis": "along a", "isotope": "197Au", "quadrupole_coupling_size_MHz": 268, "highest_NQR_line_MHz": 135}}}, "structure": {"cell": {"a": 3.79, "b": 28.437, "c": 4.454}, "sites": [["Ca", "4c", 0, 0.0711, 0.25], ["Ca", "4c", 0, 0.7932, 0.25], ["Au", "4c", 0, 0.3781, 0.25], ["Au", "4c", 0, 0.473, 0.25], ["Au", "4c", 0, 0.6831, 0.25]], "relaxed_in": "r²SCAN", "starting_structure": "a calculated one from the Alexandria database"}, "ground_state": {"method": "r²SCAN", "program": "dft", "energy_above_hull_meV_per_atom": 29, "magnetic_order": "none"}, "notes_on_the_results": {"notes": ["By Löwdin's projections in the DFT code, Au1's d orbitals hold 9.74 electrons, and dxy + dx²−y² − (dxz + dyz)/2 − dz² is −0.02, with z along the axis of Vzz; Au2's d orbitals hold 9.75 electrons, and dxy + dx²−y² − (dxz + dyz)/2 − dz² is −0.03, with z along the axis of Vzz; Au3's d orbitals hold 9.72 electrons, and dxy + dx²−y² − (dxz + dyz)/2 − dz² is −0.02, with z along the axis of Vzz. These counts move charge from anions to cations, so they compare only between sites with like neighbours, and to about 0.03 electron. A positive imbalance makes Vzz more positive, but uneven p orbitals, which aren't counted, often outweigh it.", "The gradient at Au1, Au2 and Au3 is less sure than the known error says. Those of linear gold(I) were 11 to 38% too small, and those of square-planar gold(III) up to 1.9 mm/s off, most of all where the measured one is near zero.", "At Ca1 and Ca2, a coarser mesh of k-points may change the gradient by up to a quarter, or by 0.04 × 10²¹ V/m² where it is small.", "Where the asymmetry is near 1, Vzz's sign and axis say little.", "The remaining notes are on the crystal's structure and ground state.", "Another structure of this formula, one from Alexandria in space group Immm, lies 17 meV per atom below the crystal."]}, "run_times": {"this_property": ["r²SCAN single point with electric field gradients (10 atoms, 2,250 k-points): 36 s on 16 vCPUs (Intel Xeon).", "r²SCAN single point with electric field gradients on a coarser k-mesh as a check (10 atoms, 960 k-points): 2.3 min on 4 vCPUs (Intel Xeon).", "r²SCAN single point (10 atoms, 495 k-points): 29 s on 16 vCPUs (Intel Xeon).", "Together these used 27 vCPU-minutes."]}}